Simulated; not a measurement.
{"step": "CH3OH* → CH2OH* + H*", "covered_by": "PhEt*, 3 in the cell, or 1.7 a nm²", "abbreviations": {"PhEt": "ethylbenzene, C8H10"}, "face": "Mo(110)", "about": "Part of a network of reactions for the thermal atomic layer deposition of Mo on itself. The slab was cut from the crystal at rev-vdW-DF2's lattice (a = 3.149 Å), and is 6.7 Å thick, with its lowest 50% of atoms held. In rev-vdW-DF2's tests of this slab with Cl, CO and an adatom, a finer k-mesh than the energies' moved an energy of adsorption by up to 0.03 eV (1.5%), a wider cell (where the site was the same) by 0.02 eV (0.8%), and more held layers by 0.02 eV (0.9%), where the percentages are of those energies' mean size. ", "method": "Plane-wave PAW DFT in our DFT code. rev-vdW-DF2 made the structures and vibrations, from starts that learned potentials proposed, and r²SCAN+rVV10, optB88-vdW and RPBE are single points on those structures. optB88-vdW is close kin to rev-vdW-DF2, so their agreement shows little. RPBE has no dispersion, so it binds large fragments too weakly, to the slab and to each other. A star marks what is adsorbed. Energies are electronic, with no zero-point energy unless they say so. PET-MAD ran with D3 dispersion. The slab is Mo100, with its lowest 50 atoms held, in a cell of 1.75 nm² by 25 Å, with a dipole correction. Its k-mesh is 2×2 shifted for structures and 3×3 for energies, which are extrapolated from a Gaussian smearing of 0.2 eV. Each energy had a search for lower electronic states. rev-vdW-DF2's also tested for a magnet, and the other methods have spin only where it found one. In a bond or a structure the slab's atoms are marked (s) and the layer's (l), and z is from the slab's highest atom under the layer alone. Atoms count as bonded within 1.22 times the sum of their covalent radii plus 0.1 Å, and hollows of different stacking aren't told apart. Wavenumbers are with the slab held still, so by the reduced mass the stretch of a bond to one of its atoms is too low, by up to about half where that atom is much the lighter. The layer is held still too, so the stretch of a heavy atom's bond to one of its light atoms can be several times too low. The layer's copies are spectators, and whatever the equation names is added to them. Every structure has that same count, which stay whole on the slab but are arranged anew, and its energy is taken against the layer alone, as its own search arranged it, which needn't be the lowest way. What is added can squeeze the spectators into the rest of a small cell, which can cost more than on a wide face at this coverage. Only a metal atom that is added, bare or in a complex, may bond to spectators, and not if one of its ligands is their like. Any other bond to one counts as another species, and so as another step. Whether such a layer would form, or last at a process's temperature, isn't tested here. Each reactant and product is at its lowest found, in a cell of its own with the whole layer.", "the_layer_alone_in_rev-vdW-DF2": {"copies_by_their_bonds": {"C to 1 Mo (×3); C to 2 Mo (×2); C to 3 Mo": 3}}, "search": "The learned potential PET-MAD began 18 scans and 40 guesses with the bonds half made, tried tops in 64 further arrangements of the spectators, and refined the lowest. DFT tried 3 of its lowest paths, and a lower one may exist. Moves between sites, of the spectators too, are taken to be faster than the step.", "known_errors": ["Against 15 barriers of small molecules on Ru, Rh, Ir and NiAl, derived from measurements (three are those of functionals that match molecular beams, one of them RPBE), the mean absolute error was 0.41 eV (46% of the mean size) in rev-vdW-DF2, 0.50 (55%) in r²SCAN+rVV10, 0.35 (39%) in optB88-vdW and 0.16 (18%) in RPBE. On average rev-vdW-DF2 put the 7 from the gas 0.56 eV (77%) too low, the 5 splittings on the surface 0.29 eV (31%) too low and the 3 recombinations 0.28 eV (22%) too high. In rev-vdW-DF2, 29 differences between them of over 0.2 eV (0.87 on average) were 58% off, and 86% had the right sign. So rev-vdW-DF2 missed our pass mark (0.2 eV and 25%, with differences under 50% off and 85% right in sign). RPBE met it. Trends between faces are barely tested. No measured case had a halogen, a precursor or a large ligand, or was on Mo or a silicide.", "That check is of clean faces. Among spectators only two values were checked, water's binding among O on Ru and CO's barrier to burning among O on Rh (with 0.44 of a layer, against the measured 0.5), and the mean absolute error was 0.18 eV (20% of the mean size) in rev-vdW-DF2, 0.33 (37%) in r²SCAN+rVV10, 0.18 (21%) in optB88-vdW and 0.27 (30%) in RPBE. These are too few for a pass.", "A lower arrangement may exist. A fragment that is no step's reactant has seldom had such a start.", "Of 161 random states and tops on covered faces, a search twice as long from another seed found one lower by over 0.1 eV for 29 (18%), by 1.12 eV at most, and only a higher one for 25. It found one for 1 of the 2 that had none.", "In 14 random cases with no spin in the narrower cells, VASP's r²SCAN+rVV10 gave the saddles' heights over their two ends within 0.008 eV of this program's on average (1.0% of their mean size), and 0.04 eV at worst."], "outcome": "The top is a saddle that was converged on DFT's forces, with a negative curvature along its mode. DFT relaxations from its two sides gave the structures before and after it. Those could stop at 0.05 eV/Å, so either may be a shelf and no true minimum.", "top_above_the_reactants_eV": {"covered": {"rev-vdW-DF2": 0.62, "r²SCAN+rVV10": 0.63, "optB88-vdW": 0.7, "RPBE": 0.87, "range": "0.25 eV, 35% of their mean size (0.08 eV without RPBE)"}, "clean": {"rev-vdW-DF2": 0.69, "r²SCAN+rVV10": 0.72, "optB88-vdW": 0.78, "RPBE": 0.91}}, "top_above_the_free_molecule_eV": {"covered": {"rev-vdW-DF2": 0.0, "r²SCAN+rVV10": -0.08, "optB88-vdW": 0.04, "RPBE": 1.02, "range": "1.10 eV, 386% of their mean size (0.12 eV without RPBE)", "signs": "differ"}, "clean": {"rev-vdW-DF2": -0.15, "r²SCAN+rVV10": -0.25, "optB88-vdW": -0.09, "RPBE": 0.63}}, "top_above_the_products_eV": {"covered": {"rev-vdW-DF2": 1.26, "r²SCAN+rVV10": 1.39, "optB88-vdW": 1.25, "RPBE": 1.2, "range": "0.19 eV, 15% of their mean size (0.14 eV without RPBE)"}, "clean": {"rev-vdW-DF2": 1.25, "r²SCAN+rVV10": 1.38, "optB88-vdW": 1.25, "RPBE": 1.17}}, "reaction_energy_eV": {"covered": {"rev-vdW-DF2": -0.64, "r²SCAN+rVV10": -0.75, "optB88-vdW": -0.55, "RPBE": -0.34, "range": "0.41 eV, 72% of their mean size (0.20 eV without RPBE)", "signs": "agree"}, "clean": {"rev-vdW-DF2": -0.56, "r²SCAN+rVV10": -0.66, "optB88-vdW": -0.47, "RPBE": -0.26}}, "rise_of_the_top_from_the_clean_face_eV": {"rev-vdW-DF2": 0.15, "r²SCAN+rVV10": 0.17, "optB88-vdW": 0.13, "RPBE": 0.38, "range": "0.25 eV, 120% of their mean size (0.04 eV without RPBE)", "signs": "agree"}, "rates": {"about": "By transition-state theory, at kT/h over the highest in free energy of the top and the two sides, with no tunnelling, diffusion or count of equivalent paths. Where two fragments meet, a constant is per site, and is to be multiplied by both coverages. The adsorbate's atoms vibrate harmonically on a rigid slab, with imaginary modes and those under 50 cm⁻¹ raised to that, which understates the entropy of what is loosely bound. They leave out the layer's own vibrations and the entropy of its arrangements.", "°C": [200, 300, 400], "forward": {"rev-vdW-DF2_zero_point_change_to_the_top_eV": -0.17, "rev-vdW-DF2_prefactor_over_the_top_at_300_°C_per_s": "5.7e+11", "log10_rate_constant_per_s": {"rev-vdW-DF2": [6.9, 7.8, 8.4], "r²SCAN+rVV10": [6.8, 7.7, 8.3], "optB88-vdW": [6.1, 7.1, 7.8], "RPBE": [4.3, 5.6, 6.6], "range": [2.6, 2.2, 1.8], "range_without_RPBE": [0.8, 0.7, 0.6]}}, "backward": {"rev-vdW-DF2_zero_point_change_to_the_top_eV": 0.01, "rev-vdW-DF2_prefactor_over_the_top_at_300_°C_per_s": "1.2e+13", "log10_rate_constant_per_s": {"rev-vdW-DF2": [-0.5, 1.9, 3.6], "r²SCAN+rVV10": [-1.8, 0.8, 2.7], "optB88-vdW": [-0.4, 2.0, 3.7], "RPBE": [0.1, 2.4, 4.0], "range": [1.9, 1.6, 1.3], "range_without_RPBE": [1.4, 1.2, 1.0]}}, "from_the_gas": {"about": "Of an ideal gas that is trapped at every collision, and then either leaves or takes this step, on 15 sites a nm². It assumes a free way to where the path begins, which may be a ready hole in the layer, so the real chance may be orders of magnitude lower.", "collisions_per_site_and_s_at_10_Pa": [14000.0, 13000.0, 12000.0], "log10_chance_per_collision_if_the_way_in_is_free": {"rev-vdW-DF2": [-3.1, -3.2, -3.3], "r²SCAN+rVV10": [-2.3, -2.5, -2.7], "optB88-vdW": [-3.5, -3.5, -3.5], "RPBE": [-13.9, -12.1, -10.9], "range": [11.6, 9.6, 8.2], "range_without_RPBE": [1.2, 1.0, 0.8]}}}, "in_rev-vdW-DF2": {"apart": {"CH3OH*": "O to 1 Mo", "CH2OH*": "C to 2 Mo; H to 1 Mo; O to 1 Mo", "H*": "H to 3 Mo"}, "along_the_path": {"before": {"eV_against_the_top_on_the_structures_mesh": -0.66, "parting_C1–H3_Å": 1.1, "bonded": "O to 1 Mo"}, "top": {"eV_against_the_top_on_the_structures_mesh": 0.0, "parting_C1–H3_Å": 1.45, "bonded": "C to 1 Mo; H to 1 Mo; O to 1 Mo"}, "after": {"eV_against_the_top_on_the_structures_mesh": -0.9, "parting_C1–H3_Å": 2.4, "bonded": "C to 1 Mo; H to 3 Mo; O to 1 Mo"}}, "at_the_top": {"bonds_to_the_slab_Å": {"C1–Mo(s)": [2.43], "H3–Mo(s)": [1.85], "O5–Mo(s)": [2.34]}, "own_bonds_Å": {"C1–H2": 1.1, "C1–H4": 1.1, "C1–O5": 1.45, "O5–H6": 0.99}, "bader_charge_e": -0.42, "bader_charges_e": {"C1": 0.21, "H2": 0.04, "H3": -0.14, "H4": 0.02, "O5": -1.09, "H6": 0.53}, "work_function_eV": {"the_layer_alone": 3.58, "with_it": 3.48}, "wavenumbers_cm-1": "1074i 133 155 205 248 345 420 635 749 898 1023 1129 1266 1377 1609 2931 2994 3329", "to_the_nearest_spectators_Å": ["O5–H(l) 2.39", "H3–H(l) 2.54", "H6–H(l) 2.70"], "structure_Å": "C1 0.00 0.00 2.23; H2 0.88 0.63 2.41; H3 -1.09 0.07 1.28; H4 -0.70 0.12 3.08; O5 0.47 -1.37 2.16; H6 -0.30 -1.99 2.20; Mo(s) -0.03 0.71 -0.09; Mo(s) 0.94 -1.84 -0.08; H(l) 2.78 -1.82 2.57; H(l) -2.47 1.85 2.46; H(l) -2.81 -2.73 2.84"}}, "notes": ["Some of the clean face's values are from a cell of another width.", "In RPBE the reactant lies above the free molecule at this structure, so barriers and rates from that state mean little there."], "doubts": ["The barrier to getting through the layer from the gas has no estimate here, and may be what limits this step."], "run_times": ["a search for a fragment's layers with the learned potential PET-MAD (226 atoms): 3,383 s on 16 vCPUs (AMD EPYC).", "anneals by molecular dynamics, and relaxations with a learned potential, and not DFT (154 atoms): 136 s on one shared H100.", "relaxations with a learned potential, and not DFT (154 atoms): 2 s on one shared H100.", "rev-vdW-DF2 relaxation of a slab in our DFT code, 5 runs (154 atoms): 256 to 802 s each on 16 vCPUs (AMD EPYC, Intel Xeon).", "a run of our DFT code that needed more memory, 2 runs (154 to 160 atoms): 186 to 406 s each on 16 vCPUs (AMD EPYC).", "rev-vdW-DF2 single point on a slab in our DFT code, with a search for lower electronic states, 2 runs (154 to 160 atoms): 259 to 337 s each on 32 vCPUs (AMD EPYC).", "a search for a fragment's poses with the learned potential PET-MAD (106 atoms): 229 s on 16 vCPUs (AMD EPYC).", "a search for a step's saddles with the learned potential PET-MAD, 2 runs (106 to 160 atoms): 1,383 to 3,077 s each on 16 vCPUs (Intel Xeon).", "a search for a fragment's poses among spectators with the learned potential PET-MAD (160 atoms): 1,062 s on 16 vCPUs (Intel Xeon).", "rev-vdW-DF2 search for a saddle and its ends in our DFT code, with the learned potential PET-MAD choosing the steps (160 atoms): 3,039 s on 16 vCPUs (AMD EPYC).", "rev-vdW-DF2 single point on a slab in our DFT code, with a search for lower electronic states, 2 runs (154 atoms): 61 to 548 s each on 16 vCPUs (AMD EPYC).", "r²SCAN+rVV10 single point on a slab in our DFT code, with a search for lower electronic states, 2 runs (154 to 160 atoms): 332 to 646 s each on 16 vCPUs (AMD EPYC, Intel Xeon).", "optB88-vdW single point on a slab in our DFT code, with a search for lower electronic states, 2 runs (154 to 160 atoms): 110 to 117 s each on 16 vCPUs (AMD EPYC).", "RPBE single point on a slab in our DFT code, with a search for lower electronic states, 2 runs (154 to 160 atoms): 88 to 104 s each on 16 vCPUs (AMD EPYC).", "rev-vdW-DF2 force constants of an adsorbate by finite differences in our DFT code (160 atoms): 1,678 s on 16 vCPUs (AMD EPYC)."]}